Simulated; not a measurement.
{"material": "β-AlGaO₃/β-Ga₂O₃ on β-AlGaO₃(−201)", "family": "junctions of β-Ga₂O₃'s alloys", "design": {"substrate": "beta-AlGaO3", "face": "-201", "first": "beta-AlGaO3", "second": "beta-Ga2O3"}, "junction": "β-AlGaO₃/β-Ga₂O₃ on β-AlGaO₃(−201)", "structure": "β-gallia", "substrate": "β-AlGaO₃", "face": "(−201)", "method": {"program": "dft", "version": "0.2.0 for most permittivities and relaxations of superlattices", "settings": "PAW at 520 eV. Each layer is relaxed in r²SCAN as a strained bulk crystal. Its band edges are those of a dielectric-dependent hybrid, which is PBE0 with its share of exact exchange set once to the inverse of the layer's electronic permittivity in r²SCAN. r²SCAN adds the shifts from a finer k-mesh and from spin–orbit coupling. The potentials at the atoms of an r²SCAN superlattice line up the two layers, whose middles are held while the interfaces relax, and the barriers are the mean of its two interfaces'."}, "check_against_measurements": {"summary": "The barrier for electrons was compared with 10 measured junctions of β-(Al,Ga)₂O₃ on β-Ga₂O₃ (Bhuiyan et al., 2020, 2021 and 2023; Wakabayashi et al., 2018), each a valence offset from photoemission plus measured gaps, with up to 52% Al, which was rounded to eighths. Its mean error was 0.07 eV in a value and 0.12 eV in a change between two junctions, but nine of the ten come from one laboratory and are uncertain by 0.15 to 0.2 eV, and four are on (100), which isn't offered here since its calculated value depends by up to 0.2 eV on where the alloy's cell is cut. The barrier for holes, on which the type of alignment rests, failed its check, and the face's effect, alloys with In or more Al, other substrates and the gaps are unchecked.", "properties": {"barrier for electrons": {"bar": "met", "least_change_taken_as_resolved": "0.2 eV"}}, "failed": {"barrier for holes": "an error in a change of 0.133 eV, against a bar of 0.06 and 0.125 for predicting no change"}}, "warnings": "An alloy is one small ordered cell, the interfaces are undoped, and the atoms don't vibrate. Whether a layer could be grown, or would relax its strain, separate or take another structure, is untested.", "definitions": "The barrier for electrons is the second layer's conduction edge less the first's, and that for holes is the first's valence edge less the second's. Of the four methods, the last is the result, and the only one that the check against measurements speaks of. The substrate only sets the lattice in the plane. Strain is positive under tension, against a lattice that in an alloy is interpolated linearly between calculated ones.", "barriers_from_the_first_layer_into_the_second_eV": {"r²SCAN": {"electrons": -0.786, "holes": 0.008}, "HSE06": {"electrons": -0.742, "holes": -0.005}, "dielectric-dependent hybrid": {"electrons": -0.87, "holes": -0.221}, "that hybrid with spin–orbit coupling": {"electrons": -0.87, "holes": -0.221}}, "calculated_alignment": "straddling (type I)", "layers": [{"material": "β-AlGaO₃", "is_an_ordered_model_of_an_alloy": true, "strains_along_the_cell_vectors_in_the_plane_percent": [0.0, 0.0], "principal_strains_in_the_plane_percent": [0.0, 0.0], "strain_along_the_growth_percent": -0.14, "mean_bonds_A": {"Al–O": 1.932, "Ga–O in tetrahedra": 1.842}, "electronic_permittivity_r2scan": 3.34, "share_of_exact_exchange": 0.299, "orbitals_of_the_edges_r2scan": {"valence": {"O 2p": 0.981, "Ga 4p": 0.007}, "conduction": {"O 2s": 0.309, "O 2p": 0.058, "Al 3s": 0.198, "Ga 4s": 0.426, "Ga 4p": 0.007}}, "gap_eV": {"r²SCAN": 3.95, "HSE06": 5.083, "dielectric-dependent hybrid": 6.335, "that hybrid with spin–orbit coupling": 6.335}, "structure_before_relaxing_A": {"symbols": ["O", "O", "O", "O", "O", "O", "O", "O", "O", "O", "O", "O", "Al", "Al", "Al", "Al", "Ga", "Ga", "Ga", "Ga"], "cell": [[14.462054, 0.0, 0.0], [0.0, 2.974, 0.0], [3.370981, 0.0, 4.613706]], "positions": [[3.233438, 0.0, 1.001174], [10.464465, 1.487, 1.001174], [12.817431, 0.0, 1.015015], [5.586404, 1.487, 1.015015], [8.066489, 0.0, 1.222632], [15.297516, 1.487, 1.222632], [9.766546, 0.0, 3.391074], [2.535519, 1.487, 3.391074], [5.015604, 0.0, 3.598691], [12.246631, 1.487, 3.598691], [14.599597, 0.0, 3.612532], [7.36857, 1.487, 3.612532], [4.937324, 0.0, 0.027682], [12.168351, 1.487, 0.027682], [12.895711, 0.0, 4.586024], [5.664684, 1.487, 4.586024], [14.458297, 0.0, 1.776277], [7.22727, 1.487, 1.776277], [3.374738, 0.0, 2.837429], [10.605765, 1.487, 2.837429]]}, "structure_after_relaxing_A": {"symbols": ["O", "O", "O", "O", "O", "O", "O", "O", "O", "O", "O", "O", "Al", "Al", "Al", "Al", "Ga", "Ga", "Ga", "Ga"], "cell": [[14.462054, 0.0, 0.0], [0.0, 2.974, 0.0], [3.391193, 0.0, 4.607455]], "positions": [[3.250216, -0.0, 0.974133], [10.481243, 1.487, 0.974133], [12.80004, -0.0, 0.975283], [5.569013, 1.487, 0.975283], [8.118379, -0.0, 1.18213], [15.349406, 1.487, 1.18213], [9.734869, 0.0, 3.425325], [2.503841, 1.487, 3.425325], [5.053207, -0.0, 3.632172], [12.284234, 1.487, 3.632172], [14.603032, -0.0, 3.633322], [7.372004, 1.487, 3.633322], [4.919969, -0.0, 0.009762], [12.150996, 1.487, 0.009762], [12.933278, -0.0, 4.597693], [5.702251, 1.487, 4.597693], [14.450998, -0.0, 1.769082], [7.21997, 1.487, 1.769082], [3.40225, -0.0, 2.838372], [10.633277, 1.487, 2.838372]]}}, {"material": "β-Ga₂O₃", "is_an_ordered_model_of_an_alloy": false, "strains_along_the_cell_vectors_in_the_plane_percent": [-1.86, -2.14], "principal_strains_in_the_plane_percent": [-2.14, -1.86], "strain_along_the_growth_percent": 1.57, "mean_bonds_A": {"Ga–O": 1.98, "Ga–O in tetrahedra": 1.834}, "electronic_permittivity_r2scan": 3.74, "share_of_exact_exchange": 0.267, "orbitals_of_the_edges_r2scan": {"valence": {"O 2p": 0.987, "Ga 3d": 0.008}, "conduction": {"O 2s": 0.323, "O 2p": 0.009, "Ga 4s": 0.649, "Ga 4p": 0.018}}, "gap_eV": {"r²SCAN": 3.173, "HSE06": 4.336, "dielectric-dependent hybrid": 5.244, "that hybrid with spin–orbit coupling": 5.244}, "structure_before_relaxing_A": {"symbols": ["O", "O", "O", "O", "O", "O", "O", "O", "O", "O", "O", "O", "Ga", "Ga", "Ga", "Ga", "Ga", "Ga", "Ga", "Ga"], "cell": [[14.462054, 0.0, 0.0], [0.0, 2.974, 0.0], [3.468443, 0.0, 4.747957]], "positions": [[3.254588, 0.0, 1.030307], [10.485615, 1.487, 1.030307], [12.838873, 0.0, 1.044551], [5.607846, 1.487, 1.044551], [8.092316, 0.0, 1.258209], [15.323344, 1.487, 1.258209], [9.838181, 0.0, 3.489748], [2.607154, 1.487, 3.489748], [5.091625, 0.0, 3.703406], [12.322652, 1.487, 3.703406], [14.67591, 0.0, 3.71765], [7.444883, 1.487, 3.71765], [4.937909, 0.0, 0.028488], [12.168936, 1.487, 0.028488], [12.992589, 0.0, 4.719469], [5.761561, 1.487, 4.719469], [14.49582, 0.0, 1.827963], [7.264793, 1.487, 1.827963], [3.434678, 0.0, 2.919994], [10.665705, 1.487, 2.919994]]}, "structure_after_relaxing_A": {"symbols": ["O", "O", "O", "O", "O", "O", "O", "O", "O", "O", "O", "O", "Ga", "Ga", "Ga", "Ga", "Ga", "Ga", "Ga", "Ga"], "cell": [[14.462054, 0.0, 0.0], [0.0, 2.974, 0.0], [3.372499, 0.0, 4.764345]], "positions": [[3.223642, -0.0, 1.024699], [10.45467, 1.487, 1.024699], [12.805206, -0.0, 1.069778], [5.574179, 1.487, 1.069778], [8.061785, -0.0, 1.262437], [15.292812, 1.487, 1.262437], [9.772768, -0.0, 3.501909], [2.541741, 1.487, 3.501909], [5.029347, -0.0, 3.694567], [12.260374, 1.487, 3.694567], [14.610911, 0.0, 3.739646], [7.379884, 1.487, 3.739646], [4.958981, -0.0, 0.008837], [12.190009, 1.487, 0.008837], [12.875572, -0.0, 4.755509], [5.644545, 1.487, 4.755509], [14.438031, -0.0, 1.887789], [7.207004, 1.487, 1.887789], [3.396522, -0.0, 2.876556], [10.627549, 1.487, 2.876556]]}}], "superlattice": {"thicknesses_A": {"β-AlGaO₃": 13.8, "β-Ga₂O₃": 14.3}, "atoms_held": [1, 4, 7, 10, 13, 16, 19, 22, 25, 28, 31, 34, 37, 40, 43, 46, 49, 52, 55, 58, 61, 64, 67, 70, 73, 76, 79, 82, 85, 88, 91, 94, 97, 100, 103, 106, 109, 112, 115, 118], "structure_before_relaxing_A": {"symbols": ["O", "O", "O", "O", "O", "O", "O", "O", "O", "O", "O", "O", "O", "O", "O", "O", "O", "O", "O", "O", "O", "O", "O", "O", "O", "O", "O", "O", "O", "O", "O", "O", "O", "O", "O", "O", "Al", "Al", "Al", "Al", "Al", "Al", "Al", "Al", "Al", "Al", "Al", "Al", "Ga", "Ga", "Ga", "Ga", "Ga", "Ga", "Ga", "Ga", "Ga", "Ga", "Ga", "Ga", "O", "O", "O", "O", "O", "O", "O", "O", "O", "O", "O", "O", "O", "O", "O", "O", "O", "O", "O", "O", "O", "O", "O", "O", "O", "O", "O", "O", "O", "O", "O", "O", "O", "O", "O", "O", "Ga", "Ga", "Ga", "Ga", "Ga", "Ga", "Ga", "Ga", "Ga", "Ga", "Ga", "Ga", "Ga", "Ga", "Ga", "Ga", "Ga", "Ga", "Ga", "Ga", "Ga", "Ga", "Ga", "Ga"], "cell": [[14.462054, 0.0, 0.0], [0.0, 2.974, 0.0], [5.829022, 0.0, 28.1154]], "positions": [[3.250216, 0.0, 0.974133], [6.641409, 0.0, 5.581588], [10.032602, 0.0, 10.189043], [10.481243, 1.487, 0.974133], [13.872436, 1.487, 5.581588], [2.801575, 1.487, 10.189043], [12.80004, 0.0, 0.975283], [1.729179, 0.0, 5.582738], [5.120372, 0.0, 10.190193], [5.569013, 1.487, 0.975283], [8.960206, 1.487, 5.582738], [12.351399, 1.487, 10.190193], [8.118379, 0.0, 1.18213], [11.509572, 0.0, 5.789585], [14.900765, 0.0, 10.39704], [0.887352, 1.487, 1.18213], [4.278545, 1.487, 5.789585], [7.669738, 1.487, 10.39704], [9.734869, 0.0, 3.425325], [13.126062, 0.0, 8.03278], [16.517255, 0.0, 12.640235], [2.503841, 1.487, 3.425325], [5.895034, 1.487, 8.03278], [9.286227, 1.487, 12.640235], [5.053207, 0.0, 3.632172], [8.4444, 0.0, 8.239627], [11.835593, 0.0, 12.847082], [12.284234, 1.487, 3.632172], [15.675427, 1.487, 8.239627], [4.604566, 1.487, 12.847082], [14.603032, 0.0, 3.633322], [3.532171, 0.0, 8.240777], [6.923364, 0.0, 12.848232], [7.372004, 1.487, 3.633322], [10.763197, 1.487, 8.240777], [14.15439, 1.487, 12.848232], [4.919969, 0.0, 0.009762], [8.311162, 0.0, 4.617217], [11.702355, 0.0, 9.224672], [12.150996, 1.487, 0.009762], [1.080135, 1.487, 4.617217], [4.471328, 1.487, 9.224672], [12.933278, 0.0, 4.597693], [16.324471, 0.0, 9.205148], [5.25361, 0.0, 13.812603], [5.702251, 1.487, 4.597693], [9.093444, 1.487, 9.205148], [12.484637, 1.487, 13.812603], [14.450998, 0.0, 1.769082], [3.380137, 0.0, 6.376537], [6.77133, 0.0, 10.983992], [7.21997, 1.487, 1.769082], [10.611163, 1.487, 6.376537], [14.002356, 1.487, 10.983992], [3.40225, 0.0, 2.838372], [6.793443, 0.0, 7.445827], [10.184636, 0.0, 12.053282], [10.633277, 1.487, 2.838372], [14.02447, 1.487, 7.445827], [2.953609, 1.487, 12.053282], [13.397221, 0.0, 14.847064], [16.76972, 0.0, 19.611409], [5.680165, 0.0, 24.375754], [6.166195, 1.487, 14.847064], [9.538694, 1.487, 19.611409], [12.911193, 1.487, 24.375754], [8.516731, 0.0, 14.892143], [11.88923, 0.0, 19.656488], [15.261729, 0.0, 24.420833], [15.747758, 1.487, 14.892143], [4.658203, 1.487, 19.656488], [8.030702, 1.487, 24.420833], [3.77331, 0.0, 15.084802], [7.145809, 0.0, 19.849147], [10.518308, 0.0, 24.613492], [11.004337, 1.487, 15.084802], [14.376836, 1.487, 19.849147], [17.749335, 1.487, 24.613492], [5.484293, 0.0, 17.324274], [8.856792, 0.0, 22.088619], [12.229291, 0.0, 26.852964], [12.71532, 1.487, 17.324274], [16.087819, 1.487, 22.088619], [19.460318, 1.487, 26.852964], [15.202926, 0.0, 17.516932], [18.575425, 0.0, 22.281277], [7.48587, 0.0, 27.045622], [7.971899, 1.487, 17.516932], [11.344398, 1.487, 22.281277], [14.716897, 1.487, 27.045622], [10.322436, 0.0, 17.562011], [13.694935, 0.0, 22.326356], [17.067434, 0.0, 27.090701], [17.553463, 1.487, 17.562011], [6.463908, 1.487, 22.326356], [9.836407, 1.487, 27.090701], [15.13256, 0.0, 13.831202], [4.043005, 0.0, 18.595547], [7.415504, 0.0, 23.359892], [7.901534, 1.487, 13.831202], [11.274033, 1.487, 18.595547], [14.646532, 1.487, 23.359892], [8.587097, 0.0, 18.577874], [11.959596, 0.0, 23.342219], [15.332095, 0.0, 28.106564], [15.818124, 1.487, 18.577874], [19.190623, 1.487, 23.342219], [8.101068, 1.487, 28.106564], [10.149556, 0.0, 15.710154], [13.522055, 0.0, 20.474499], [16.894554, 0.0, 25.238844], [17.380583, 1.487, 15.710154], [6.291028, 1.487, 20.474499], [9.663527, 1.487, 25.238844], [13.570101, 0.0, 16.698921], [16.9426, 0.0, 21.463266], [5.853045, 0.0, 26.227611], [6.339074, 1.487, 16.698921], [9.711573, 1.487, 21.463266], [13.084072, 1.487, 26.227611]]}, "structure_after_relaxing_A": {"symbols": ["O", "O", "O", "O", "O", "O", "O", "O", "O", "O", "O", "O", "O", "O", "O", "O", "O", "O", "O", "O", "O", "O", "O", "O", "O", "O", "O", "O", "O", "O", "O", "O", "O", "O", "O", "O", "Al", "Al", "Al", "Al", "Al", "Al", "Al", "Al", "Al", "Al", "Al", "Al", "Ga", "Ga", "Ga", "Ga", "Ga", "Ga", "Ga", "Ga", "Ga", "Ga", "Ga", "Ga", "O", "O", "O", "O", "O", "O", "O", "O", "O", "O", "O", "O", "O", "O", "O", "O", "O", "O", "O", "O", "O", "O", "O", "O", "O", "O", "O", "O", "O", "O", "O", "O", "O", "O", "O", "O", "Ga", "Ga", "Ga", "Ga", "Ga", "Ga", "Ga", "Ga", "Ga", "Ga", "Ga", "Ga", "Ga", "Ga", "Ga", "Ga", "Ga", "Ga", "Ga", "Ga", "Ga", "Ga", "Ga", "Ga"], "cell": [[14.462054, 0.0, 0.0], [0.0, 2.974, 0.0], [5.829022, 0.0, 28.1154]], "positions": [[3.292571, 0.0, 0.964199], [6.641409, 0.0, 5.581588], [10.035945, -0.0, 10.181811], [10.523598, 1.487, 0.964199], [13.872436, 1.487, 5.581588], [2.804918, 1.487, 10.181811], [12.806625, -0.0, 0.936354], [1.729179, 0.0, 5.582738], [5.117593, 0.0, 10.195651], [5.575598, 1.487, 0.936354], [8.960206, 1.487, 5.582738], [12.34862, 1.487, 10.195651], [8.077779, 0.0, 1.199104], [11.509572, 0.0, 5.789585], [14.900591, -0.0, 10.403624], [0.846752, 1.487, 1.199104], [4.278545, 1.487, 5.789585], [7.669564, 1.487, 10.403624], [9.735042, 0.0, 3.418741], [13.126061, 0.0, 8.03278], [16.557855, 0.0, 12.623261], [2.504015, 1.487, 3.418741], [5.895034, 1.487, 8.03278], [9.326828, 1.487, 12.623261], [5.055986, 0.0, 3.626714], [8.4444, 0.0, 8.239627], [11.829008, 0.0, 12.886011], [12.287013, 1.487, 3.626714], [15.675427, 1.487, 8.239627], [4.597981, 1.487, 12.886011], [14.599688, 0.0, 3.640554], [3.53217, 0.0, 8.240777], [6.881008, -0.0, 12.858166], [7.368661, 1.487, 3.640554], [10.763197, 1.487, 8.240777], [14.112035, 1.487, 12.858166], [4.947201, 0.0, -0.036018], [8.311162, 0.0, 4.617217], [11.702581, 0.0, 9.222723], [12.178228, 1.487, -0.036018], [1.080135, 1.487, 4.617217], [4.471554, 1.487, 9.222723], [12.933052, -0.0, 4.599642], [16.324471, 0.0, 9.205148], [5.226378, -0.0, 13.858383], [5.702025, 1.487, 4.599642], [9.093444, 1.487, 9.205148], [12.457405, 1.487, 13.858383], [14.421206, 0.0, 1.781277], [3.380136, 0.0, 6.376538], [6.769195, -0.0, 10.994521], [7.190179, 1.487, 1.781277], [10.611163, 1.487, 6.376538], [14.000222, 1.487, 10.994521], [3.404384, 0.0, 2.827844], [6.793443, 0.0, 7.445828], [10.214427, -0.0, 12.041088], [10.635411, 1.487, 2.827844], [14.02447, 1.487, 7.445828], [2.9834, 1.487, 12.041088], [13.358898, -0.0, 14.857668], [16.76972, 0.0, 19.611409], [5.675767, -0.0, 24.384077], [6.127871, 1.487, 14.857668], [9.538693, 1.487, 19.611409], [12.906794, 1.487, 24.384077], [8.517378, -0.0, 14.923372], [11.88923, 0.0, 19.656488], [15.264266, 0.0, 24.415706], [15.748405, 1.487, 14.923372], [4.658203, 1.487, 19.656488], [8.033239, 1.487, 24.415706], [3.815435, -0.0, 15.069046], [7.145809, 0.0, 19.849147], [10.517441, 0.0, 24.605973], [11.046462, 1.487, 15.069046], [14.376836, 1.487, 19.849147], [17.748468, 1.487, 24.605973], [5.48516, 0.0, 17.331792], [8.856792, 0.0, 22.088619], [12.187166, 0.0, 26.86872], [12.716187, 1.487, 17.331792], [16.087819, 1.487, 22.088619], [19.418193, 1.487, 26.86872], [15.200389, 0.0, 17.522059], [18.575425, 0.0, 22.281277], [7.485223, 0.0, 27.014394], [7.969362, 1.487, 17.522059], [11.344398, 1.487, 22.281277], [14.71625, 1.487, 27.014394], [10.326834, 0.0, 17.553688], [13.694935, 0.0, 22.326356], [17.105757, 0.0, 27.080097], [17.557861, 1.487, 17.553688], [6.463908, 1.487, 22.326356], [9.87473, 1.487, 27.080097], [15.107046, 0.0, 13.873891], [4.043005, 0.0, 18.595547], [7.414302, -0.0, 23.361625], [7.876019, 1.487, 13.873891], [11.274032, 1.487, 18.595547], [14.645329, 1.487, 23.361625], [8.5883, 0.0, 18.57614], [11.959596, 0.0, 23.342219], [15.35761, 0.0, 28.063874], [15.819327, 1.487, 18.57614], [19.190623, 1.487, 23.342219], [8.126583, 1.487, 28.063874], [10.180672, 0.0, 15.696735], [13.522055, 0.0, 20.474499], [16.896555, 0.0, 25.228967], [17.411699, 1.487, 15.696735], [6.291028, 1.487, 20.474499], [9.665528, 1.487, 25.228967], [13.568101, 0.0, 16.708798], [16.9426, 0.0, 21.463266], [5.821929, -0.0, 26.24103], [6.337074, 1.487, 16.708798], [9.711573, 1.487, 21.463266], [13.052956, 1.487, 26.24103]]}}, "run_times": ["r²SCAN relaxation of a strained layer in the DFT code, 2 runs (20 atoms): 19 to 27 s each on 16 vCPUs (AMD EPYC, Intel Xeon).", "r²SCAN bands and permittivity of a strained layer in the DFT code, 2 runs (20 atoms): 112 to 202 s each on 16 vCPUs (AMD EPYC).", "r²SCAN, HSE06, dielectric-dependent hybrid and spin–orbit levels of a strained layer in the DFT code, 2 runs (20 atoms): 49 to 102 s each on 16 vCPUs (AMD EPYC).", "r²SCAN relaxation of the superlattice (120 atoms): 258 s on 16 vCPUs (Intel Xeon)."]}